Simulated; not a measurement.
{"formula": "Ni3VTe2Se2", "space_group": "Cmm2", "property": "surface energy and work function", "of": {"face": "(1 1 0)", "terminations": ["Ni, with Te at 1.32 Å beneath it as cut", "Te, with Se at 0.12 Å beneath it as cut"]}, "method": {"name": "r²SCAN on a slab", "program": "dft", "known_error": "In our r²SCAN tests on four faces of Fe and Ni, work functions were 0.25 to 1.0 eV too low, and Fe's mean surface energy matched measurement; other magnets' are untested."}, "notes": ["The slab was started in the crystal's magnetic order, and no other was tried at the face.", "The surface stress is rough: in our test on one face of a metal, it went from 0.8 to 1.9 N/m with the mesh and the thickness.", "The moments are sizes, for each element's outermost atoms, however deep those lie. Each is within a sphere whose radius is about 0.4 of its atom's shortest bond, so a change in that bond at the face changes the value by that alone.", "The cut breaks 3.2 Ni–Se (2.35 Å), 3.2 Ni–Te (2.51 Å) and 3.2 Ni–V (2.79 Å) bonds per nm², for the two new faces together.", "The slab's two sides differ, so its energy and stress are their means, and any pair of numbers is in the order of the terminations.", "The slab is bare and stoichiometric. A learned potential (PET-OMat) chose its cut, and r²SCAN relaxed it from the crystal's own positions, with its middle held. A reconstruction may have been missed, and no other thickness was tried.", "The values leave out spin–orbit coupling.", "The remaining notes are on the crystal's structure and ground state.", "Without a U, r²SCAN can turn an insulating sulfide or selenide with moments into a metal, as r²SCAN did GaV₄S₈ in our tests, though most such metals had no gap in HSE06 either.", "r²SCAN can give a metal moments that are too large, or that the real one lacks, and can choose the wrong order."], "caution": "Some of these results are doubtful; see the notes after them.", "structure": {"cell": {"a": 7.87, "b": 7.894, "c": 5.569}, "sites": [["Ni", "2a", 0, 0, 0], ["Ni", "4c", 0.25, 0.25, 0.4735], ["V", "2a", 0, 0, 0.4885], ["Te", "4e", 0, 0.2641, 0.7519], ["Se", "4d", 0.2425, 0, 0.2449]], "relaxed_in": "r²SCAN", "starting_structure": "a calculated one from the Open Quantum Materials Database", "slab": {"atoms": 16, "thickness_A": 11.1, "surface_cell": {"a": 5.57, "b": 5.57, "gamma": 90.0}}}, "values": {"mean_surface_energy_J_per_m2": 0.23, "work_function_eV": [4.76, 5.08], "mean_tensile_surface_stress_averaged_over_directions_N_per_m": 0.2, "outer_atoms_move_out_from_slab_middle_A": [{"Ni": -2.67}, {"Te": 0.02}], "moment_within_spheres_of_topmost_atoms_μB": [{"Ni": 0.68, "V": 0.02}, {"Ni": 0.68, "V": 0.16}], "their_moment_within_spheres_in_the_crystal_μB": [{"Ni": 0.55, "V": 0.49}, {"Ni": 0.55, "V": 0.49}]}, "ground_state": {"method": "r²SCAN", "program": "dft", "energy_above_hull_meV_per_atom": 74, "magnetic_order": "ferromagnetic"}, "notes_on_the_results": {"notes": ["Relaxing forms new Ni–Se bonds of 2.37 Å in place of severed ones.", "It moves Ni atoms by up to 4.6 Å, so the values are of a face that has rearranged, and may no longer end as it was cut.", "The atoms of so soft a crystal can stay where they began, with forces under the limit, so the outer atoms' moves are unsure.", "Another cut of this face gives 0.2 J/m²."]}, "run_times": {"this_property": ["The learned potential PET-OMat, first guess at the structure, which DFT may not use (8 atoms): 9 s on 4 vCPUs (AMD EPYC).", "The learned potential PET-OMat, screening and relaxations of candidate slabs, 4 runs (at most 96 atoms): from 58 s (1 face) to 7.5 min (12 faces) on 16 vCPUs (AMD EPYC), summing to 14 min.", "r²SCAN relaxation in a fixed cell, 5 runs (spin-polarised, cell with vacuum): from 56 s (16 atoms, 49 k-points, 4 steps) to 23 min (32 atoms, 28 k-points, 37 steps) on 16 vCPUs (Intel Xeon), summing to 52 min.", "r²SCAN single point, 10 runs (spin-polarised): from 57 s (8 atoms, 1,200 k-points) to 5.3 min (32 atoms, 50 k-points, cell with vacuum) on 16 vCPUs, summing to 30 min.", "Together these used 26 vCPU-hours.", "These runs were for 5 cuts of its faces together."]}}